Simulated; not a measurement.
{"formula": "Ca4AlSn8", "space_group": "Pmm2", "property": "relaxed structure and formation energy", "method": {"name": "r²SCAN", "program": "dft", "known_error": "On alloys and other crystals with few anions or none in our tests, it missed measured formation enthalpies by 0.05 eV per atom and volumes by 1.5% on average. Its competing phases and elements may have used any of our builds. Put on one zero, their energies agreed within 0.13 meV per atom in nine of ten, but about one magnetic run in fifty ended in another state."}, "notes": ["A learned potential took the relaxation's first steps, and DFT finished it. No distortion of lower symmetry was looked for, except any that an order of spins or orbitals brings, so the crystal may be unstable against one.", "The values with spin–orbit coupling rest on a further run, with no atom moved. All the others leave it out.", "The hull is built from a list of measured and predicted phases of these elements, in the same method. Most of those were relaxed by a learned potential and then loosely by DFT, which in a few left the potential's cell as it was.", "The states at the Fermi level are averaged over about 0.1 eV.", "A label such as Ca1 counts that element's sites, in the structure's order.", "The formation energy is relative to fcc Ca, fcc Al and grey Sn.", "Our list of phases has no other structure of this formula, so none was compared.", "r²SCAN puts grey tin, the reference for Sn, about 0.1 eV per atom too far below white tin, the metal (against the real difference in Mehl et al., arXiv:2010.07168). So a metal's formation energy can be about 0.1 eV too high for each Sn atom, as our fit to measured intermetallics also finds, with a wide scatter. That changes its energy above the hull only where elemental Sn is a competing phase."], "structure": {"cell": {"a": 4.395, "b": 4.641, "c": 17.756}, "sites": [["Ca", "1a", 0, 0, 0], ["Ca", "1b", 0, 0.5, 0.4763], ["Ca", "1c", 0.5, 0, 0.191], ["Ca", "1d", 0.5, 0.5, 0.6807], ["Al", "1a", 0, 0, 0.7564], ["Sn", "1a", 0, 0, 0.3384], ["Sn", "1a", 0, 0, 0.6086], ["Sn", "1b", 0, 0.5, 0.1576], ["Sn", "1b", 0, 0.5, 0.85], ["Sn", "1c", 0.5, 0, 0.499], ["Sn", "1c", 0.5, 0, 0.854], ["Sn", "1d", 0.5, 0.5, 0.0493], ["Sn", "1d", 0.5, 0.5, 0.3277]], "relaxed_in": "r²SCAN", "before_relaxation": {"source": "a calculated one from the Alexandria database", "space_group": "Pmm2", "cell": {"a": 4.483, "b": 4.672, "c": 17.38}, "sites": [["Ca", "1a", 0, 0, 0], ["Ca", "1b", 0, 0.5, 0.4757], ["Ca", "1c", 0.5, 0, 0.1835], ["Ca", "1d", 0.5, 0.5, 0.6828], ["Al", "1a", 0, 0, 0.7567], ["Sn", "1a", 0, 0, 0.329], ["Sn", "1a", 0, 0, 0.6043], ["Sn", "1b", 0, 0.5, 0.1564], ["Sn", "1b", 0, 0.5, 0.8539], ["Sn", "1c", 0.5, 0, 0.4877], ["Sn", "1c", 0.5, 0, 0.8537], ["Sn", "1d", 0.5, 0.5, 0.0413], ["Sn", "1d", 0.5, 0.5, 0.3291]]}}, "values": {"formation_energy_eV_per_atom": -0.391, "energy_above_hull_meV_per_atom": 116, "cohesive_energy_eV_per_atom": 3.31, "band_gap_eV": 0.0, "states_at_fermi_level_per_eV_per_atom": 0.52, "unenhanced_sommerfeld_coefficient_mJ_per_K2_per_mol_of_atoms": 1.23, "density_g_per_cm3": 5.21, "volume_Å3_per_atom": 27.86, "magnetic_order": "none", "formation_energy_with_spin_orbit_eV_per_atom": -0.391, "band_gap_with_spin_orbit_eV": 0.0, "states_at_fermi_level_with_spin_orbit_per_eV_per_atom": 0.52, "dimensions_of_bonding": 3, "is_polar": true, "nearest_neighbours_Å": {"Al–Sn": 2.63, "Sn–Sn": 2.92, "Ca–Sn": 3.22}, "neighbours": {"Ca1": "10 Sn at 3.31 to 3.64 Å", "Ca2": "10 Sn at 3.22 to 3.43 Å", "Ca3": "10 Sn (4 at 3.25, 2 at 3.36 and 4 at 3.42 Å)", "Ca4": "10 Sn at 3.44 to 3.98 Å and 4 Al at 3.47 Å", "Al": "5 Sn (1 at 2.63, 2 at 2.80 and 2 at 2.85 Å) and 4 Ca at 3.47 Å", "Sn1": "6 Sn (4 at 3.20 and 2 at 3.60 Å) and 4 Ca (2 at 3.37 and 2 at 3.42 Å)", "Sn2": "1 Al at 2.63 Å, 2 Sn at 2.94 Å and 6 Ca (2 at 3.30 and 4 at 3.44 Å)", "Sn3 and Sn7": "2 Sn at 2.92 Å (98° apart) and 6 Ca at 3.25 to 3.64 Å", "Sn4": "2 Al at 2.85 Å (109° apart), 4 Sn at 3.20 Å and 4 Ca (2 at 3.53 and 2 at 3.72 Å)", "Sn5": "6 Sn (2 at 2.94, 2 at 3.60 and 2 at 3.83 Å) and 6 Ca (4 at 3.22 and 2 at 3.98 Å)", "Sn6": "2 Al at 2.80 Å (103° apart), 4 Sn at 3.20 Å and 4 Ca (2 at 3.40 and 2 at 3.85 Å)", "Sn8": "4 Sn at 3.20 Å and 4 Ca (2 at 3.36 and 2 at 3.43 Å)"}, "lowest_mixture_of_other_formulas": [{"formula": "CaSn2", "space_group": "R-3m", "share_of_atoms": 0.923, "formation_energy_eV_per_atom": -0.548, "structure_is_by_analogy": true}, {"formula": "Al", "share_of_atoms": 0.077}], "energy_above_that_mixture_meV_per_atom": 116}, "notes_on_the_results": {"notes": ["No moments survive from a start with parallel spins."]}, "run_times": {"relaxation_and_ground_state": ["The learned potential PET-MAD, first guess at the structure, which DFT may not use (13 atoms): 18 s on 4 vCPUs (Intel Xeon).", "r²SCAN single point, 3 runs (13 atoms): from 30 s (80 k-points, light settings) to 70 s (80 k-points, spin-polarised, light settings) on 4 vCPUs (Intel Xeon), summing to 2.5 min.", "r²SCAN single point (13 atoms, 252 k-points): 26 s on 16 vCPUs (Intel Xeon).", "r²SCAN relaxation, 2 runs (13 atoms): 34 s (112 k-points, 6 steps) and 74 s (252 k-points, 5 steps) on 16 vCPUs (Intel Xeon).", "r²SCAN single point with band energies (13 atoms, 140 k-points, bands at 138 k-points): 59 s on 16 vCPUs (Intel Xeon).", "r²SCAN single point with density of states (13 atoms, 50 k-points, 400-point k-mesh for the density of states): 19 s on 16 vCPUs (Intel Xeon).", "r²SCAN+SOC single point with density of states (13 atoms, 50 k-points, 400-point k-mesh for the density of states): 72 s on 16 vCPUs (Intel Xeon).", "Together these used 87 vCPU-minutes."]}}